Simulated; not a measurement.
{"step": "CH2CHCHCH* → CHCHCHCH* + H*", "face": "TiN(100)", "about": "Part of a network of reactions for the thermal atomic layer deposition of TiN on itself. The slab was cut from the crystal at rev-vdW-DF2's lattice (a = 4.230 Å), and is 6.4 Å thick, with its lowest 50% of atoms held and N and Ti outermost. In rev-vdW-DF2 it had the lowest surface energy of 6 endings with the film's own formula, of 6 low-index faces that aren't polar, each in its smallest cell. In rev-vdW-DF2's tests of this slab with Cl, CO and an adatom, a finer k-mesh than the energies' moved an energy of adsorption by up to 0.03 eV (1.4%), a wider cell (where the site was the same) by 0.010 eV (0.5%), and more held layers by 0.12 eV (6.2%), where the percentages are of those energies' mean size. Its low work function can bring the program's warning of density in the vacuum, but 7.5 Å more vacuum moved the energies of NH₃, NH₂ and Br by under 0.001 eV (0.1% of their binding). Vibrations are taken on a rigid slab, so by the reduced mass the stretch of a bond to one of its N, other than H's, can be a quarter or more too low.", "method": "Plane-wave PAW DFT in our DFT code. rev-vdW-DF2 made the structures and vibrations, from starts that learned potentials proposed, and r²SCAN+rVV10, optB88-vdW and RPBE are single points on those structures. optB88-vdW is close kin to rev-vdW-DF2, so their agreement shows little, and RPBE has no dispersion, so it binds large fragments too weakly. A star marks what is adsorbed. Each fragment is alone in its cell on a clean face, where a film that grows is crowded and rough. Energies are electronic, with no zero-point energy unless they say so. The slab is Ti48N48, with its lowest 48 atoms held, in a cell of 1.07 nm² by 25 Å, with a dipole correction. Its k-mesh is 2×2 shifted for structures and 3×3 for energies, which are extrapolated from a Gaussian smearing of 0.2 eV. Each energy had a search for lower electronic states. rev-vdW-DF2's also tested for a magnet, and the other methods have spin only where it found one. Wavenumbers are with the slab held still, so by the reduced mass the stretch of a bond to one of its atoms is too low, by up to about half where that atom is much the lighter. Reactants and products are each at their lowest found, and apart, from runs that aren't among those timed here. Atoms count as bonded within 1.22 times the sum of their covalent radii plus 0.1 Å, and hollows of different stacking aren't told apart.", "search": "The learned potential PET-MAD began 18 scans and 40 guesses with the bonds half made, and refined the lowest, which it also tried at 24 other places. Another learned potential climbed from 32 copies of the lowest tops. DFT tried 2 of the lowest paths, and a lower one may exist. Moves between sites and conformers are taken to be faster than the step. One calculator jumped between all these structures, which is the likely cause of any warning on its trajectory's energy.", "known_errors": ["Against 15 barriers of small molecules on Ru, Rh, Ir and NiAl, derived from measurements (three are those of functionals that match molecular beams, one of them RPBE), the mean absolute error was 0.41 eV (46% of the mean size) in rev-vdW-DF2, 0.50 (55%) in r²SCAN+rVV10, 0.35 (39%) in optB88-vdW and 0.16 (18%) in RPBE. On average rev-vdW-DF2 put the 7 from the gas 0.56 eV (77%) too low, the 5 splittings on the surface 0.29 eV (31%) too low and the 3 recombinations 0.28 eV (22%) too high. In rev-vdW-DF2, 29 differences between them of over 0.2 eV (0.87 on average) were 58% off, and 86% had the right sign. So rev-vdW-DF2 missed our pass mark (0.2 eV and 25%, with differences under 50% off and 85% right in sign). RPBE met it. Trends between faces are barely tested. No measured case had a halogen, a precursor or a large ligand, or was on Mo or a silicide.", "A random 162 steps were searched again on PET-MAD alone, about three times as hard and from another seed. In rev-vdW-DF2 its top was over 0.1 eV lower (about 14% of a typical barrier) in 24, and that much higher in 11. Only 10 of the lower ones were converged saddles that lead to the products, and those were at most 0.5 eV lower.", "As a test of the program alone, VASP made r²SCAN+rVV10 single points on the same structures for 1099 steps of smaller fragments without spin. Its barriers differed from our DFT code's by a mean 0.004 eV (0.6% of their mean size), and by at most 0.03."], "outcome": "The top is a saddle that was converged on DFT's forces, with a negative curvature along its mode. DFT relaxations from its two sides gave the structures before and after it. Those could stop at 0.05 eV/Å, so either may be a shelf and no true minimum.", "top_above_the_reactants_eV": {"rev-vdW-DF2": 1.41, "r²SCAN+rVV10": 1.42, "optB88-vdW": 1.47, "RPBE": 1.41, "range": "0.06 eV, 4% of their mean size (0.06 eV without RPBE)"}, "reaction_energy_eV": {"rev-vdW-DF2": 1.08, "r²SCAN+rVV10": 0.87, "optB88-vdW": 0.97, "RPBE": 0.93, "range": "0.21 eV, 22% of their mean size (0.21 eV without RPBE)", "signs": "agree"}, "rates": {"about": "By transition-state theory, at kT/h over the highest in free energy of the top and the two sides, with no tunnelling, diffusion or count of equivalent paths. Where two fragments meet, a constant is per site, and is to be multiplied by both coverages. The adsorbate's atoms vibrate harmonically on a rigid slab, with imaginary modes and those under 50 cm⁻¹ raised to that, which understates the entropy of what is loosely bound.", "°C": [200, 300, 400], "forward": {"rev-vdW-DF2_zero_point_change_to_the_top_eV": -0.13, "rev-vdW-DF2_prefactor_over_the_top_at_300_°C_per_s": "2.0e+12", "log10_rate_constant_per_s": {"rev-vdW-DF2": [-1.3, 1.1, 2.8], "r²SCAN+rVV10": [-1.4, 1.0, 2.7], "optB88-vdW": [-2.0, 0.5, 2.3], "RPBE": [-1.4, 1.0, 2.7], "range": [0.7, 0.6, 0.5], "range_without_RPBE": [0.7, 0.6, 0.5]}}, "backward": {"rev-vdW-DF2_zero_point_change_to_the_top_eV": 0.02, "rev-vdW-DF2_prefactor_over_the_top_at_300_°C_per_s": "3.7e+12", "log10_rate_constant_per_s": {"rev-vdW-DF2": [8.9, 9.5, 10.0], "r²SCAN+rVV10": [6.6, 7.6, 8.3], "optB88-vdW": [7.0, 8.0, 8.7], "RPBE": [7.1, 8.1, 8.8], "range": [2.3, 1.9, 1.7], "range_without_RPBE": [2.3, 1.9, 1.7]}}}, "in_rev-vdW-DF2": {"apart": {"CH2CHCHCH*": "C to 1 Ti (×2)", "CHCHCHCH*": "C to 1 Ti (×2)", "H*": "H to 1 Ti"}, "along_the_path": {"before": {"eV_against_the_top_on_the_structures_mesh": -1.41, "parting_C7–H8_Å": 1.09, "bonded": "C to 1 Ti (×2)"}, "top": {"eV_against_the_top_on_the_structures_mesh": 0.0, "parting_C7–H8_Å": 1.58, "bonded": "C to 1 Ti (×2); H to 1 N and 1 Ti"}, "after": {"eV_against_the_top_on_the_structures_mesh": -0.13, "parting_C7–H8_Å": 2.27, "bonded": "C to 1 Ti (×2); H to 1 N"}}, "at_the_top": {"bonds_to_the_slab_Å": {"C1–Ti(s)": [2.15], "C7–Ti(s)": [2.24], "H8–N(s)": [1.22], "H8–Ti(s)": [1.97]}, "own_bonds_Å": {"C1–H2": 1.11, "C1–C3": 1.36, "C3–H4": 1.1, "C3–C5": 1.45, "C5–H6": 1.1, "C5–C7": 1.36, "C7–H9": 1.1}, "bader_charge_e": -0.68, "bader_charges_e": {"C1": -0.39, "H2": -0.04, "C3": -0.06, "H4": -0.01, "C5": -0.04, "H6": -0.0, "C7": -0.45, "H8": 0.34, "H9": -0.02}, "work_function_eV": {"clean": 3.17, "with_it": 3.7}, "d_band_centre_of_the_bonded_atoms_when_clean_eV": 0.79, "largest_move_of_a_slab_atom_Å": 0.24, "wavenumbers_cm-1": "941i 67 112 149 275 295 366 409 481 580 710 751 925 963 976 998 1155 1166 1300 1335 1463 1482 1544 2897 2943 2963 2985", "structure_Å": "C1 0.00 0.00 2.21; H2 0.43 0.97 2.53; C3 -0.40 -0.76 3.27; H4 -0.26 -0.36 4.29; C5 -0.97 -2.09 3.24; H6 -1.14 -2.51 4.25; C7 -1.26 -2.88 2.17; H8 -0.15 -2.53 1.10; H9 -1.58 -3.89 2.45; Ti(s) -0.03 -0.19 0.07; Ti(s) -1.77 -2.74 0.00; N(s) 0.43 -2.34 0.05"}}, "run_times": ["a search for a fragment's poses with the learned potential PET-MAD (105 atoms): 602 s on 16 vCPUs (Intel Xeon).", "a search for a step's saddles with the learned potential PET-MAD (105 atoms): 1,538 s on 16 vCPUs (Intel Xeon).", "rev-vdW-DF2 search for a saddle and its ends in our DFT code, with the learned potential PET-MAD choosing the steps (105 atoms): 1,074 s on 16 vCPUs (Intel Xeon).", "rev-vdW-DF2 relaxation of a slab in our DFT code (96 atoms): 72 s on 16 vCPUs (Intel Xeon).", "rev-vdW-DF2 single point on a slab in our DFT code, with a search for lower electronic states, 3 runs (96 to 105 atoms): 53 to 382 s each on 16 vCPUs (AMD EPYC, Intel Xeon).", "r²SCAN+rVV10 single point on a slab in our DFT code, with a search for lower electronic states, 2 runs (96 to 105 atoms): 141 to 173 s each on 16 vCPUs (AMD EPYC).", "optB88-vdW single point on a slab in our DFT code, with a search for lower electronic states, 2 runs (96 to 105 atoms): 53 to 142 s each on 16 vCPUs (AMD EPYC, Intel Xeon).", "RPBE single point on a slab in our DFT code, with a search for lower electronic states, 2 runs (96 to 105 atoms): 73 to 125 s each on 16 vCPUs (AMD EPYC, Intel Xeon).", "searches for saddles and their ends with a learned potential, and not DFT (105 atoms): 22 s on one shared H100.", "rev-vdW-DF2 force constants of an adsorbate by finite differences in our DFT code, 2 runs (105 atoms): 491 to 757 s each on 16 vCPUs (AMD EPYC, Intel Xeon)."]}